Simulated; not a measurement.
{"material": "Cu₃Se₂ on ZnTe(001)", "family": "metallic compounds on III–V and II–VI semiconductors", "design": {"semiconductor": "ZnTe", "face": "(001)", "contact": "Cu3Se2"}, "name": "Cu₃Se₂ on ZnTe(001)", "semiconductor": "ZnTe", "semiconductor_face": "(001)", "contact": "Cu3Se2", "contact_structure": "relaxed from COD 9009856", "contact_space_group": "P-42_1m", "spin": "none, so any magnetic order is left out", "terminating_element": null, "segregated_element": null, "method": "Periodic cells of alternating semiconductor and contact, each with two interfaces and its own orientation of the contact, which takes the strain. The learned potential PET-MAD chose each cell's endings and arrangement. Our DFT code then relaxed all but the semiconductor's middle in r²SCAN (PAW, 480 eV). A barrier joins r²SCAN's Fermi level to the bulk's HSE06 band edges through the electrostatic potential in that middle, with spin–orbit coupling in the valence edge. It and the interface energy are means of the cell's two interfaces. The interface energy is against the bulk semiconductor and the strained contact, whose strain energy is the learned potential's, at the chemical potentials given, which are in the middle of any range that is left free, and against the pure element for any added atoms. That with no reservoir has each cell at the potentials that favour it least, of those that the two crystals allow. A relaxation has settled once its forces are under 0.12 eV/Å and the next step promises under 0.03 eV, or once they are under 0.35 eV/Å and two steps have gained under 0.03 eV.", "check_against_measurements": {"summary": "This method failed its comparison with measurements on such contacts. Against 47 published barriers of cleanly laid contacts on III–V crystals, nearly all pure metals and two on an antimony-covered face, it was 0.30 eV off (root mean square), and 0.19 eV too low on average. The difference between two contacts on one crystal was 0.22 eV off, which is worse than the 0.17 eV of predicting none, though the difference between two semiconductors under one metal did beat that. These compounds, the ordered alloys and interface energies are unchecked. So these values are this method's, and aren't known to be a real contact's.", "properties": {}}, "notes": ["every interface is clean and at 0 K; the search lets the outer 3 to 4 Å of each crystal mix, which for a reactive metal can take up most or all of the contact, as that may be only 11 Å thick", "the search is short and can miss the lowest arrangement, and the barriers have no image lowering or band bending", "the k-mesh is shifted to leave out the zone's centre, so states at a band's very edge aren't sampled; a negative barrier means that the Fermi level lies in the band, and its size is rough", "VASP supplied the band edges' small steps from the k-mesh to the true extrema, and the spin–orbit shift", "the comparison with measurements above has no II–VI crystal; in a separate one, electron barriers on ZnS, ZnTe and CdTe were nearly 0.4 eV too low"], "caution": "Some of these results are doubtful; see the notes after them.", "electron_barrier_eV": 1.55, "hole_barrier_eV": 0.41, "hse06_band_gap_eV": 1.96, "interface_energy_J_per_m2": -0.07, "interface_energy_with_no_reservoir_J_per_m2": 0.46, "values_are": "means over the cells", "cells_without_a_result": 0, "barrier_standard_error_eV": 0.07, "barrier_standard_error_is": "from the difference between a cell's two interfaces", "chemical_potentials_against_the_elements_eV": {"Zn": -0.57, "Te": -0.57, "Cu": -0.16, "Se": -0.24}, "cells": [{"contact_face": "(001)", "contact_strains_percent": [-3.4, -3.4], "area_angstrom2": 37.4, "formula": "Cu13Se12Te16Zn20", "electron_barrier_eV": 1.54, "hole_barrier_eV": 0.42, "interface_energy_J_per_m2": -0.26, "rough_electron_barriers_at_the_semiconductors_upper_and_lower_faces_from_the_field_in_its_middle_eV": [1.38, 1.7], "k_mesh": [4, 4, 1], "largest_force_eV_per_angstrom": 0.027, "relaxation_settled": true, "thickest_mixed_layer_angstrom": 1.1, "contact_atoms": 25, "contact_atoms_over_3.6_angstrom_from_the_semiconductors": 11, "structure_from_the_learned_potential": {"lattice_angstrom": [[4.324, 4.324, 0.0], [-4.324, 4.324, 0.0], [-0.007, -0.014, 38.838]], "species": ["Cu", "Cu", "Se", "Se", "Zn", "Se", "Se", "Zn", "Zn", "Te", "Te", "Zn", "Zn", "Te", "Te", "Zn", "Zn", "Te", "Te", "Zn", "Zn", "Te", "Te", "Zn", "Zn", "Te", "Te", "Zn", "Zn", "Te", "Te", "Zn", "Zn", "Te", "Te", "Zn", "Zn", "Te", "Te", "Zn", "Zn", "Se", "Se", "Zn", "Cu", "Se", "Se", "Cu", "Cu", "Cu", "Cu", "Cu", "Cu", "Se", "Se", "Se", "Se", "Cu", "Cu", "Cu", "Cu"], "cartesian_positions_angstrom": [[-0.907, 6.445, -15.152], [0.908, 2.209, -15.153], [2.175, 4.287, -15.032], [-2.169, 4.363, -15.034], [4.322, 4.326, -13.493], [-0.023, 6.412, -12.74], [0.034, 2.238, -12.74], [-2.158, 2.164, -11.491], [-2.158, 6.486, -11.426], [2.165, 4.339, -9.918], [-2.158, 4.31, -9.917], [-4.321, 4.326, -8.409], [0.004, 4.326, -8.405], [0.003, 2.163, -6.866], [-0.002, 6.488, -6.866], [2.162, 6.486, -5.35], [2.162, 2.162, -5.35], [-2.162, 4.324, -3.822], [2.162, 4.324, -3.822], [4.324, 4.324, -2.293], [0.0, 4.324, -2.293], [0.0, 2.162, -0.764], [0.0, 6.486, -0.764], [2.162, 6.486, 0.764], [2.162, 2.162, 0.764], [-2.162, 4.324, 2.293], [2.162, 4.324, 2.293], [4.324, 4.324, 3.822], [0.0, 4.324, 3.822], [0.0, 2.162, 5.35], [0.0, 6.486, 5.35], [2.162, 6.484, 6.873], [2.162, 2.16, 6.874], [-2.164, 4.321, 8.397], [2.157, 4.322, 8.396], [4.32, 4.32, 9.923], [-0.004, 4.321, 9.929], [-0.008, 2.155, 11.457], [-0.008, 6.485, 11.458], [2.154, 2.156, 12.974], [2.153, 6.476, 12.972], [2.106, 4.32, 14.273], [-2.117, 4.309, 14.278], [4.314, 4.322, 15.325], [0.0, 4.32, 15.57], [-0.025, 2.11, 16.76], [0.018, 6.523, 16.762], [-2.12, 3.415, 17.0], [2.114, 5.28, 17.072], [-0.006, 8.64, 18.138], [-0.002, 4.312, 18.167], [0.884, 2.141, 19.16], [-0.886, 6.482, 19.159], [-2.155, 4.406, 19.274], [2.147, 4.214, 19.288], [-0.107, 2.165, 21.374], [0.097, 6.459, 21.377], [-2.18, 3.43, 21.509], [2.171, 5.198, 21.518], [-0.003, 8.637, 22.582], [-0.008, 4.311, 22.546]]}, "structure_relaxed_in_r2scan": {"lattice_angstrom": [[4.324, 4.324, 0.0], [-4.324, 4.324, 0.0], [-0.005, -0.012, 38.814]], "species": ["Cu", "Cu", "Se", "Se", "Zn", "Se", "Se", "Zn", "Zn", "Te", "Te", "Zn", "Zn", "Te", "Te", "Zn", "Zn", "Te", "Te", "Zn", "Zn", "Te", "Te", "Zn", "Zn", "Te", "Te", "Zn", "Zn", "Te", "Te", "Zn", "Zn", "Te", "Te", "Zn", "Zn", "Te", "Te", "Zn", "Zn", "Se", "Se", "Zn", "Cu", "Se", "Se", "Cu", "Cu", "Cu", "Cu", "Cu", "Cu", "Se", "Se", "Se", "Se", "Cu", "Cu", "Cu", "Cu"], "cartesian_positions_angstrom": [[-0.88, 6.465, -15.147], [0.884, 2.186, -15.147], [2.148, 4.277, -15.033], [-2.147, 4.374, -15.038], [4.325, 4.325, -13.447], [-0.033, 6.407, -12.742], [0.036, 2.243, -12.741], [-2.16, 2.163, -11.48], [-2.16, 6.487, -11.416], [2.162, 4.34, -9.92], [-2.158, 4.31, -9.921], [-4.322, 4.325, -8.406], [0.002, 4.325, -8.401], [0.003, 2.162, -6.875], [-0.002, 6.487, -6.875], [2.162, 6.486, -5.35], [2.162, 2.162, -5.35], [-2.162, 4.324, -3.822], [2.162, 4.324, -3.822], [4.324, 4.324, -2.293], [0.0, 4.324, -2.293], [0.0, 2.162, -0.764], [0.0, 6.486, -0.764], [2.162, 6.486, 0.764], [2.162, 2.162, 0.764], [-2.162, 4.324, 2.293], [2.162, 4.324, 2.293], [4.324, 4.324, 3.822], [0.0, 4.324, 3.822], [0.0, 2.162, 5.35], [0.0, 6.486, 5.35], [2.161, 6.485, 6.872], [2.161, 2.161, 6.874], [-2.167, 4.32, 8.41], [2.156, 4.325, 8.409], [4.318, 4.321, 9.928], [-0.005, 4.32, 9.93], [-0.003, 2.157, 11.46], [-0.011, 6.482, 11.459], [2.155, 2.158, 12.983], [2.154, 6.477, 12.962], [2.117, 4.332, 14.27], [-2.127, 4.296, 14.28], [4.313, 4.323, 15.336], [0.007, 4.325, 15.558], [-0.028, 2.126, 16.767], [0.018, 6.511, 16.768], [-2.129, 3.434, 16.969], [2.122, 5.272, 17.06], [-0.007, 8.64, 18.115], [-0.002, 4.315, 18.144], [0.867, 2.139, 19.151], [-0.875, 6.485, 19.15], [-2.154, 4.405, 19.262], [2.146, 4.215, 19.283], [-0.115, 2.158, 21.357], [0.105, 6.47, 21.358], [-2.179, 3.456, 21.494], [2.169, 5.175, 21.505], [-0.005, 8.638, 22.598], [-0.005, 4.313, 22.544]]}}, {"contact_face": "(110)", "contact_strains_percent": [-0.1, -3.4], "area_angstrom2": 74.8, "formula": "Cu34Se28Te32Zn38", "electron_barrier_eV": 1.54, "hole_barrier_eV": 0.42, "interface_energy_J_per_m2": -0.11, "k_mesh": [4, 4, 1], "largest_force_eV_per_angstrom": 0.039, "relaxation_settled": true, "thickest_mixed_layer_angstrom": 1.5, "contact_atoms": 62, "contact_atoms_over_3.6_angstrom_from_the_semiconductors": 45, "structure_from_the_learned_potential": {"lattice_angstrom": [[8.647, 0.0, 0.0], [0.0, 8.647, 0.0], [-2.098, 2.068, 41.372]], "species": ["Cu", "Se", "Cu", "Se", "Cu", "Se", "Se", "Cu", "Cu", "Cu", "Zn", "Cu", "Se", "Se", "Se", "Se", "Zn", "Zn", "Zn", "Zn", "Te", "Te", "Te", "Te", "Zn", "Zn", "Zn", "Zn", "Te", "Te", "Te", "Te", "Zn", "Zn", "Zn", "Zn", "Te", "Te", "Te", "Te", "Zn", "Zn", "Zn", "Zn", "Te", "Te", "Te", "Te", "Zn", "Zn", "Zn", "Zn", "Te", "Te", "Te", "Te", "Zn", "Zn", "Zn", "Zn", "Te", "Te", "Te", "Te", "Zn", "Zn", "Zn", "Zn", "Te", "Te", "Te", "Te", "Zn", "Zn", "Zn", "Zn", "Te", "Te", "Te", "Te", "Zn", "Zn", "Zn", "Zn", "Se", "Se", "Se", "Se", "Zn", "Cu", "Cu", "Cu", "Cu", "Se", "Se", "Se", "Se", "Cu", "Cu", "Cu", "Cu", "Cu", "Se", "Se", "Cu", "Cu", "Cu", "Cu", "Se", "Se", "Cu", "Cu", "Cu", "Cu", "Se", "Se", "Cu", "Cu", "Se", "Se", "Cu", "Cu", "Se", "Se", "Cu", "Cu", "Cu", "Cu", "Se", "Se", "Cu", "Cu"], "cartesian_positions_angstrom": [[6.42, 2.206, -16.042], [2.23, 0.076, -15.411], [8.903, 7.967, -14.285], [2.209, 4.477, -15.33], [4.556, 8.609, -13.893], [6.5, 4.492, -15.235], [6.609, 8.54, -15.209], [3.777, 2.183, -15.163], [0.004, 1.544, -15.161], [2.854, 6.64, -14.448], [0.055, 4.381, -14.052], [4.399, 4.432, -13.991], [4.295, 2.186, -12.808], [4.368, 6.495, -12.629], [0.057, 6.374, -12.622], [0.032, 2.228, -12.842], [6.52, 2.188, -11.573], [2.159, 2.167, -11.514], [6.583, 6.494, -11.357], [2.218, 6.468, -11.352], [6.48, 4.289, -9.924], [6.486, 0.061, -9.95], [2.156, 0.033, -9.927], [2.172, 4.279, -9.892], [-0.005, 0.017, -8.41], [-0.003, 4.314, -8.401], [4.321, 8.664, -8.418], [4.329, 4.306, -8.388], [4.327, 6.491, -6.886], [4.328, 2.155, -6.855], [-0.005, 6.49, -6.882], [-0.003, 2.164, -6.86], [6.486, 2.162, -5.35], [6.486, 6.486, -5.35], [2.162, 2.162, -5.35], [2.162, 6.486, -5.35], [6.486, 4.324, -3.822], [6.486, 8.647, -3.822], [2.162, 4.324, -3.822], [2.162, 8.647, -3.822], [0.0, 0.0, -2.293], [0.0, 4.324, -2.293], [4.324, 0.0, -2.293], [4.324, 4.324, -2.293], [0.0, 2.162, -0.764], [0.0, 6.486, -0.764], [4.324, 2.162, -0.764], [4.324, 6.486, -0.764], [2.162, 6.486, 0.764], [2.162, 2.162, 0.764], [6.486, 6.486, 0.764], [6.486, 2.162, 0.764], [2.162, 8.647, 2.293], [2.162, 4.324, 2.293], [6.486, 8.647, 2.293], [6.486, 4.324, 2.293], [4.324, 4.324, 3.822], [4.324, 0.0, 3.822], [8.647, 4.324, 3.822], [8.647, 0.0, 3.822], [4.324, 6.486, 5.35], [4.324, 2.162, 5.35], [8.647, 6.486, 5.35], [8.647, 2.162, 5.35], [6.485, 2.161, 6.886], [6.485, 6.483, 6.886], [2.162, 2.156, 6.883], [2.162, 6.49, 6.886], [6.479, 8.645, 8.406], [2.16, 0.002, 8.413], [2.161, 4.32, 8.394], [6.482, 4.322, 8.407], [8.638, 8.644, 9.942], [4.323, 0.001, 9.95], [0.004, 4.32, 9.931], [4.314, 4.322, 9.936], [0.004, 6.476, 11.454], [-0.0, 2.164, 11.457], [4.299, 6.477, 11.46], [4.316, 2.169, 11.467], [6.477, 6.465, 12.947], [6.489, 2.2, 12.976], [2.152, 2.132, 13.002], [2.147, 6.452, 13.016], [2.095, 4.297, 14.28], [6.496, 4.336, 14.32], [6.499, 8.64, 14.178], [2.176, 8.631, 14.289], [4.24, 4.28, 15.425], [0.046, 4.309, 15.589], [4.354, 8.598, 15.517], [8.661, 8.651, 15.527], [6.585, 5.118, 16.815], [4.319, 2.154, 16.766], [0.058, 6.471, 16.797], [4.438, 6.414, 16.785], [0.129, 2.174, 16.808], [2.211, 0.869, 16.701], [6.553, 7.553, 16.402], [6.542, 1.355, 17.048], [4.565, 8.574, 18.124], [0.182, 8.574, 18.117], [6.624, 4.241, 19.02], [2.32, 4.312, 18.87], [3.478, 6.394, 19.084], [7.804, 6.393, 19.129], [3.404, 2.173, 19.081], [7.85, 2.16, 19.121], [6.658, 8.595, 19.332], [2.358, 8.58, 19.241], [4.445, 4.266, 20.094], [0.274, 4.292, 20.056], [6.739, 1.228, 21.444], [2.437, 1.206, 21.41], [4.59, 2.25, 21.421], [0.294, 2.239, 21.377], [6.739, 7.305, 21.484], [2.43, 7.326, 21.448], [4.594, 6.3, 21.413], [0.283, 6.316, 21.409], [4.608, 4.277, 22.723], [0.187, 4.274, 22.666], [6.622, 8.605, 23.547], [2.364, 8.618, 23.53], [3.553, 2.15, 23.784], [7.814, 2.138, 23.657], [3.527, 6.409, 23.741], [7.844, 6.426, 23.729], [6.69, 4.306, 23.944], [2.283, 4.274, 23.902], [4.5, 8.596, 24.794], [0.186, 8.617, 24.544]]}, "structure_relaxed_in_r2scan": {"lattice_angstrom": [[8.647, 0.0, 0.0], [0.0, 8.647, 0.0], [-2.074, 2.072, 41.396]], "species": ["Cu", "Se", "Cu", "Se", "Cu", "Se", "Se", "Cu", "Cu", "Cu", "Zn", "Cu", "Se", "Se", "Se", "Se", "Zn", "Zn", "Zn", "Zn", "Te", "Te", "Te", "Te", "Zn", "Zn", "Zn", "Zn", "Te", "Te", "Te", "Te", "Zn", "Zn", "Zn", "Zn", "Te", "Te", "Te", "Te", "Zn", "Zn", "Zn", "Zn", "Te", "Te", "Te", "Te", "Zn", "Zn", "Zn", "Zn", "Te", "Te", "Te", "Te", "Zn", "Zn", "Zn", "Zn", "Te", "Te", "Te", "Te", "Zn", "Zn", "Zn", "Zn", "Te", "Te", "Te", "Te", "Zn", "Zn", "Zn", "Zn", "Te", "Te", "Te", "Te", "Zn", "Zn", "Zn", "Zn", "Se", "Se", "Se", "Se", "Zn", "Cu", "Cu", "Cu", "Cu", "Se", "Se", "Se", "Se", "Cu", "Cu", "Cu", "Cu", "Cu", "Se", "Se", "Cu", "Cu", "Cu", "Cu", "Se", "Se", "Cu", "Cu", "Cu", "Cu", "Se", "Se", "Cu", "Cu", "Se", "Se", "Cu", "Cu", "Se", "Se", "Cu", "Cu", "Cu", "Cu", "Se", "Se", "Cu", "Cu"], "cartesian_positions_angstrom": [[6.408, 2.206, -16.0], [2.214, 0.061, -15.413], [8.882, 7.893, -14.31], [2.216, 4.49, -15.344], [4.557, 8.615, -13.857], [6.494, 4.503, -15.251], [6.603, 8.544, -15.232], [3.761, 2.179, -15.146], [0.03, 1.474, -15.187], [2.939, 6.627, -14.479], [0.063, 4.387, -14.059], [4.411, 4.43, -13.965], [4.281, 2.194, -12.819], [4.362, 6.507, -12.608], [0.051, 6.359, -12.605], [0.029, 2.232, -12.873], [6.544, 2.192, -11.591], [2.13, 2.172, -11.524], [6.599, 6.494, -11.343], [2.203, 6.472, -11.337], [6.473, 4.281, -9.934], [6.487, 0.07, -9.962], [2.15, 0.044, -9.932], [2.17, 4.275, -9.898], [-0.008, 0.02, -8.408], [-0.007, 4.314, -8.404], [4.321, 8.667, -8.423], [4.326, 4.305, -8.385], [4.327, 6.494, -6.895], [4.328, 2.154, -6.861], [-0.005, 6.491, -6.891], [-0.003, 2.165, -6.864], [6.486, 2.162, -5.35], [6.486, 6.486, -5.35], [2.162, 2.162, -5.35], [2.162, 6.486, -5.35], [6.486, 4.324, -3.822], [6.486, 8.647, -3.822], [2.162, 4.324, -3.822], [2.162, 8.647, -3.822], [0.0, 0.0, -2.293], [0.0, 4.324, -2.293], [4.324, 0.0, -2.293], [4.324, 4.324, -2.293], [0.0, 2.162, -0.764], [0.0, 6.486, -0.764], [4.324, 2.162, -0.764], [4.324, 6.486, -0.764], [2.162, 6.486, 0.764], [2.162, 2.162, 0.764], [6.486, 6.486, 0.764], [6.486, 2.162, 0.764], [2.162, 8.647, 2.293], [2.162, 4.324, 2.293], [6.486, 8.647, 2.293], [6.486, 4.324, 2.293], [4.324, 4.324, 3.822], [4.324, 0.0, 3.822], [8.647, 4.324, 3.822], [8.647, 0.0, 3.822], [4.324, 6.486, 5.35], [4.324, 2.162, 5.35], [8.647, 6.486, 5.35], [8.647, 2.162, 5.35], [6.484, 2.156, 6.883], [6.484, 6.48, 6.881], [2.161, 2.151, 6.878], [2.161, 6.487, 6.882], [6.474, 8.639, 8.414], [2.154, -0.003, 8.42], [2.156, 4.315, 8.397], [6.477, 4.318, 8.411], [8.631, 8.639, 9.947], [4.317, -0.004, 9.953], [-0.0, 4.314, 9.928], [4.307, 4.316, 9.933], [-0.002, 6.465, 11.458], [-0.009, 2.162, 11.463], [4.289, 6.468, 11.463], [4.307, 2.166, 11.472], [6.469, 6.455, 12.942], [6.479, 2.208, 12.977], [2.143, 2.128, 13.005], [2.138, 6.448, 13.019], [2.089, 4.293, 14.288], [6.476, 4.337, 14.331], [6.483, 8.636, 14.154], [2.16, 8.63, 14.284], [4.223, 4.29, 15.454], [0.043, 4.311, 15.557], [4.365, 8.61, 15.493], [8.659, 8.671, 15.507], [6.589, 5.12, 16.8], [4.341, 2.144, 16.784], [0.063, 6.493, 16.776], [4.436, 6.442, 16.781], [0.135, 2.186, 16.808], [2.216, 0.918, 16.657], [6.558, 7.543, 16.342], [6.566, 1.339, 16.992], [4.59, 8.575, 18.122], [0.195, 8.594, 18.114], [6.629, 4.253, 19.005], [2.317, 4.316, 18.886], [3.476, 6.389, 19.098], [7.834, 6.396, 19.109], [3.434, 2.18, 19.104], [7.836, 2.161, 19.139], [6.688, 8.589, 19.346], [2.374, 8.585, 19.26], [4.455, 4.278, 20.093], [0.25, 4.294, 20.055], [6.744, 1.242, 21.449], [2.443, 1.212, 21.413], [4.588, 2.272, 21.42], [0.293, 2.256, 21.398], [6.755, 7.315, 21.495], [2.443, 7.324, 21.453], [4.602, 6.296, 21.421], [0.288, 6.31, 21.423], [4.568, 4.28, 22.761], [0.186, 4.28, 22.694], [6.621, 8.615, 23.566], [2.351, 8.617, 23.533], [3.522, 2.144, 23.791], [7.788, 2.152, 23.665], [3.519, 6.418, 23.742], [7.838, 6.44, 23.734], [6.678, 4.325, 23.964], [2.277, 4.275, 23.936], [4.501, 8.6, 24.808], [0.158, 8.633, 24.588]]}}, {"contact_face": "(001)", "contact_strains_percent": [-3.4, -3.4], "area_angstrom2": 37.4, "formula": "Cu15Se12Te14Zn17", "electron_barrier_eV": 1.63, "hole_barrier_eV": 0.33, "interface_energy_J_per_m2": -0.06, "k_mesh": [4, 4, 1], "largest_force_eV_per_angstrom": 0.061, "relaxation_settled": true, "thickest_mixed_layer_angstrom": 0.9, "contact_atoms": 27, "contact_atoms_over_3.6_angstrom_from_the_semiconductors": 17, "structure_from_the_learned_potential": {"lattice_angstrom": [[4.324, 4.324, 0.0], [-4.324, 4.324, 0.0], [2.112, 2.12, 35.937]], "species": ["Cu", "Se", "Cu", "Cu", "Se", "Zn", "Se", "Se", "Zn", "Zn", "Te", "Te", "Zn", "Zn", "Te", "Te", "Zn", "Zn", "Te", "Te", "Zn", "Zn", "Te", "Te", "Zn", "Zn", "Te", "Te", "Zn", "Zn", "Te", "Te", "Zn", "Zn", "Te", "Te", "Zn", "Zn", "Se", "Se", "Cu", "Cu", "Se", "Se", "Cu", "Cu", "Cu", "Cu", "Cu", "Cu", "Se", "Se", "Se", "Se", "Cu", "Cu", "Cu", "Cu"], "cartesian_positions_angstrom": [[0.542, 4.33, -16.644], [-2.111, 4.327, -15.184], [0.056, 7.38, -15.018], [0.056, 1.267, -15.012], [2.226, 4.327, -14.957], [-0.041, 4.325, -13.657], [0.007, 2.144, -12.731], [0.008, 6.507, -12.734], [-2.156, 6.497, -11.456], [-2.158, 2.154, -11.457], [-2.158, 4.326, -9.932], [2.166, 4.325, -9.917], [-4.316, 4.326, -8.405], [-0.002, 4.325, -8.405], [0.001, 2.164, -6.87], [0.0, 6.487, -6.871], [2.162, 6.486, -5.35], [2.162, 2.162, -5.35], [-2.162, 4.324, -3.822], [2.162, 4.324, -3.822], [4.324, 4.324, -2.293], [0.0, 4.324, -2.293], [0.0, 2.162, -0.764], [0.0, 6.486, -0.764], [2.162, 6.486, 0.764], [2.162, 2.162, 0.764], [-2.162, 4.324, 2.293], [2.162, 4.324, 2.293], [4.324, 4.324, 3.822], [0.0, 4.324, 3.822], [0.0, 2.162, 5.35], [0.0, 6.486, 5.35], [2.163, 6.483, 6.888], [2.16, 2.162, 6.88], [-2.17, 4.328, 8.399], [2.155, 4.316, 8.403], [-0.006, 8.611, 9.94], [-0.014, 4.354, 9.937], [-0.103, 2.156, 11.203], [0.093, 6.479, 11.251], [2.16, 2.254, 11.752], [-2.121, 2.144, 12.564], [2.054, 4.297, 13.708], [-2.274, 4.297, 13.721], [0.623, 2.117, 13.715], [-1.068, 6.449, 13.952], [-0.098, 4.293, 14.932], [4.214, 4.285, 14.938], [-2.272, 3.415, 16.023], [2.053, 5.175, 16.029], [-0.018, 6.453, 16.177], [-0.18, 2.131, 16.109], [-2.266, 4.309, 18.314], [2.056, 4.27, 18.313], [-1.009, 6.454, 18.404], [0.762, 2.128, 18.341], [-0.068, 4.249, 19.592], [4.258, 4.324, 19.594]]}, "structure_relaxed_in_r2scan": {"lattice_angstrom": [[4.324, 4.324, 0.0], [-4.324, 4.324, 0.0], [2.103, 2.122, 35.964]], "species": ["Cu", "Se", "Cu", "Cu", "Se", "Zn", "Se", "Se", "Zn", "Zn", "Te", "Te", "Zn", "Zn", "Te", "Te", "Zn", "Zn", "Te", "Te", "Zn", "Zn", "Te", "Te", "Zn", "Zn", "Te", "Te", "Zn", "Zn", "Te", "Te", "Zn", "Zn", "Te", "Te", "Zn", "Zn", "Se", "Se", "Cu", "Cu", "Se", "Se", "Cu", "Cu", "Cu", "Cu", "Cu", "Cu", "Se", "Se", "Se", "Se", "Cu", "Cu", "Cu", "Cu"], "cartesian_positions_angstrom": [[0.61, 4.326, -16.72], [-2.15, 4.326, -15.175], [0.057, 7.37, -14.972], [0.059, 1.274, -14.962], [2.245, 4.326, -14.967], [-0.05, 4.325, -13.654], [-0.006, 2.152, -12.719], [-0.006, 6.5, -12.722], [-2.169, 6.494, -11.444], [-2.171, 2.157, -11.444], [-2.165, 4.325, -9.926], [2.165, 4.325, -9.917], [-4.32, 4.325, -8.398], [-0.003, 4.325, -8.403], [-0.0, 2.164, -6.876], [-0.0, 6.486, -6.876], [2.162, 6.486, -5.35], [2.162, 2.162, -5.35], [-2.162, 4.324, -3.822], [2.162, 4.324, -3.822], [4.324, 4.324, -2.293], [0.0, 4.324, -2.293], [0.0, 2.162, -0.764], [0.0, 6.486, -0.764], [2.162, 6.486, 0.764], [2.162, 2.162, 0.764], [-2.162, 4.324, 2.293], [2.162, 4.324, 2.293], [4.324, 4.324, 3.822], [0.0, 4.324, 3.822], [0.0, 2.162, 5.35], [0.0, 6.486, 5.35], [2.164, 6.483, 6.876], [2.161, 2.164, 6.871], [-2.161, 4.328, 8.393], [2.163, 4.318, 8.4], [0.007, 8.601, 9.918], [-0.005, 4.361, 9.918], [-0.064, 2.153, 11.188], [0.094, 6.478, 11.233], [2.186, 2.293, 11.846], [-2.114, 2.153, 12.484], [2.046, 4.305, 13.676], [-2.284, 4.295, 13.699], [0.554, 2.111, 13.685], [-1.121, 6.447, 14.055], [-0.098, 4.294, 14.923], [4.209, 4.279, 14.933], [-2.275, 3.448, 16.012], [2.05, 5.142, 16.019], [-0.003, 6.45, 16.2], [-0.195, 2.129, 16.093], [-2.279, 4.301, 18.288], [2.045, 4.27, 18.288], [-0.971, 6.447, 18.454], [0.771, 2.124, 18.328], [-0.092, 4.237, 19.603], [4.229, 4.334, 19.604]]}}, {"contact_face": "(100)", "contact_strains_percent": [2.5, -0.1], "area_angstrom2": 112.2, "formula": "Cu48Se40Te48Zn56", "electron_barrier_eV": 1.48, "hole_barrier_eV": 0.48, "interface_energy_J_per_m2": 0.18, "rough_electron_barriers_at_the_semiconductors_upper_and_lower_faces_from_the_field_in_its_middle_eV": [1.25, 1.71], "k_mesh": [4, 2, 1], "largest_force_eV_per_angstrom": 0.07, "relaxation_settled": true, "thickest_mixed_layer_angstrom": 1.1, "contact_atoms": 88, "contact_atoms_over_3.6_angstrom_from_the_semiconductors": 57, "structure_from_the_learned_potential": {"lattice_angstrom": [[8.647, 0.0, 0.0], [0.0, 12.971, 0.0], [-1.689, 3.904, 40.837]], "species": ["Se", "Se", "Se", "Se", "Cu", "Cu", "Cu", "Cu", "Cu", "Cu", "Cu", "Cu", "Cu", "Cu", "Cu", "Cu", "Se", "Se", "Se", "Se", "Se", "Se", "Se", "Se", "Zn", "Zn", "Zn", "Zn", "Zn", "Zn", "Te", "Te", "Te", "Te", "Te", "Te", "Zn", "Zn", "Zn", "Zn", "Zn", "Zn", "Te", "Te", "Te", "Te", "Te", "Te", "Zn", "Zn", "Zn", "Zn", "Zn", "Zn", "Te", "Te", "Te", "Te", "Te", "Te", "Zn", "Zn", "Zn", "Zn", "Zn", "Zn", "Te", "Te", "Te", "Te", "Te", "Te", "Zn", "Zn", "Zn", "Zn", "Zn", "Zn", "Te", "Te", "Te", "Te", "Te", "Te", "Zn", "Zn", "Zn", "Zn", "Zn", "Zn", "Te", "Te", "Te", "Te", "Te", "Te", "Zn", "Zn", "Zn", "Zn", "Zn", "Zn", "Te", "Te", "Te", "Te", "Te", "Te", "Zn", "Zn", "Zn", "Zn", "Zn", "Zn", "Te", "Te", "Te", "Te", "Te", "Te", "Zn", "Zn", "Zn", "Zn", "Zn", "Zn", "Se", "Se", "Se", "Se", "Se", "Se", "Se", "Se", "Zn", "Cu", "Cu", "Zn", "Cu", "Cu", "Cu", "Cu", "Cu", "Cu", "Cu", "Cu", "Cu", "Cu", "Se", "Se", "Se", "Se", "Se", "Se", "Se", "Se", "Cu", "Cu", "Cu", "Cu", "Cu", "Cu", "Cu", "Cu", "Cu", "Cu", "Cu", "Cu", "Se", "Se", "Se", "Se", "Se", "Se", "Se", "Se", "Cu", "Cu", "Cu", "Cu", "Cu", "Cu", "Cu", "Cu", "Cu", "Cu", "Cu", "Cu", "Se", "Se", "Se", "Se"], "cartesian_positions_angstrom": [[4.51, 6.234, -16.445], [0.187, 6.231, -16.449], [4.574, 12.721, -16.295], [0.252, 12.718, -16.294], [0.131, 8.598, -15.869], [4.464, 8.603, -15.865], [0.151, 2.076, -15.516], [4.474, 2.077, -15.516], [3.464, 10.846, -14.992], [7.784, 10.841, -14.996], [7.61, 3.913, -14.255], [3.282, 3.912, -14.256], [0.014, 6.655, -14.082], [4.339, 6.657, -14.079], [0.148, 0.032, -13.858], [4.471, 0.034, -13.857], [2.187, 5.823, -13.425], [6.511, 5.823, -13.423], [0.007, 9.011, -13.46], [4.334, 9.012, -13.456], [2.301, 12.08, -13.248], [6.625, 12.079, -13.252], [8.663, 2.261, -12.86], [4.338, 2.262, -12.858], [2.146, 9.805, -12.48], [6.472, 9.806, -12.477], [6.523, 2.134, -11.507], [2.2, 2.135, -11.506], [6.566, 6.309, -11.125], [2.242, 6.309, -11.127], [6.447, -0.025, -9.991], [2.124, -0.024, -9.99], [2.176, 8.652, -10.051], [6.5, 8.651, -10.05], [6.509, 4.168, -9.753], [2.185, 4.169, -9.754], [8.612, 0.038, -8.518], [4.289, 0.038, -8.517], [0.014, 8.7, -8.463], [4.337, 8.7, -8.464], [0.02, 4.289, -8.261], [4.343, 4.289, -8.261], [4.324, 2.112, -6.82], [4.326, 6.534, -6.888], [4.322, 10.837, -6.91], [-0.0, 2.112, -6.82], [0.003, 6.533, -6.888], [8.646, 10.838, -6.91], [6.486, 10.809, -5.35], [6.486, 2.162, -5.35], [6.486, 6.486, -5.35], [2.162, 10.809, -5.35], [2.162, 2.162, -5.35], [2.162, 6.486, -5.35], [6.486, 12.971, -3.822], [6.486, 4.324, -3.822], [6.486, 8.647, -3.822], [2.162, 12.971, -3.822], [2.162, 4.324, -3.822], [2.162, 8.647, -3.822], [0.0, 8.647, -2.293], [0.0, 0.0, -2.293], [0.0, 4.324, -2.293], [4.324, 8.647, -2.293], [4.324, 0.0, -2.293], [4.324, 4.324, -2.293], [0.0, 10.809, -0.764], [0.0, 2.162, -0.764], [0.0, 6.486, -0.764], [4.324, 10.809, -0.764], [4.324, 2.162, -0.764], [4.324, 6.486, -0.764], [2.162, 6.486, 0.764], [2.162, 10.809, 0.764], [2.162, 2.162, 0.764], [6.486, 6.486, 0.764], [6.486, 10.809, 0.764], [6.486, 2.162, 0.764], [2.162, 8.647, 2.293], [2.162, 12.971, 2.293], [2.162, 4.324, 2.293], [6.486, 8.647, 2.293], [6.486, 12.971, 2.293], [6.486, 4.324, 2.293], [4.324, 4.324, 3.822], [4.324, 8.647, 3.822], [4.324, 0.0, 3.822], [8.647, 4.324, 3.822], [8.647, 8.647, 3.822], [8.647, 0.0, 3.822], [4.324, 6.486, 5.35], [4.324, 10.809, 5.35], [4.324, 2.162, 5.35], [8.647, 6.486, 5.35], [8.647, 10.809, 5.35], [8.647, 2.162, 5.35], [6.484, 2.118, 6.874], [6.488, 6.494, 6.878], [6.481, 10.832, 6.877], [2.161, 2.127, 6.868], [2.166, 6.507, 6.881], [2.164, 10.824, 6.875], [2.214, 4.309, 8.369], [6.53, 4.3, 8.378], [6.53, 8.663, 8.397], [2.041, -0.005, 8.415], [2.206, 8.669, 8.415], [6.374, -0.008, 8.439], [0.061, 4.24, 9.872], [4.375, 4.234, 9.889], [4.387, 8.746, 9.925], [0.033, 8.831, 9.938], [4.174, -0.005, 9.955], [8.52, 12.869, 9.994], [0.231, 6.482, 11.31], [4.567, 6.471, 11.354], [8.496, 2.152, 11.469], [4.122, 2.154, 11.497], [4.251, 10.836, 11.54], [0.077, 10.822, 11.6], [2.384, 6.418, 12.749], [6.749, 6.49, 12.784], [6.496, 11.137, 12.949], [6.292, 1.956, 12.989], [1.903, 1.94, 13.108], [2.995, 10.778, 13.932], [6.918, 0.108, 14.463], [2.636, 0.143, 14.614], [5.09, 3.359, 14.915], [2.836, 6.555, 15.053], [5.16, 9.922, 15.004], [0.799, 3.363, 15.016], [0.866, 9.884, 14.981], [7.162, 6.616, 15.068], [4.791, 0.931, 15.505], [2.943, 8.944, 15.838], [0.388, 0.971, 15.572], [7.242, 4.23, 15.61], [0.661, 7.51, 15.727], [5.065, 7.532, 15.75], [4.172, 5.056, 16.509], [1.609, 5.091, 16.658], [1.404, 11.664, 16.525], [5.807, 11.468, 16.721], [0.726, 2.768, 17.439], [0.673, 9.31, 17.461], [5.034, 2.838, 17.47], [4.948, 9.206, 17.61], [4.823, 0.392, 17.917], [0.459, 0.395, 17.936], [4.951, 6.826, 18.116], [0.559, 6.884, 18.107], [7.165, 10.061, 18.255], [7.215, 3.684, 18.201], [2.825, 10.102, 18.268], [2.879, 3.631, 18.273], [6.997, 12.49, 18.727], [7.099, 6.034, 18.923], [2.646, 12.514, 18.68], [2.758, 6.094, 18.866], [6.084, 1.901, 19.65], [6.106, 8.319, 19.828], [1.674, 1.826, 19.666], [1.719, 8.333, 19.767], [7.116, 10.652, 20.6], [7.126, 4.182, 20.684], [2.788, 10.646, 20.646], [2.8, 4.21, 20.653], [7.163, 0.116, 21.063], [7.183, 6.569, 21.306], [2.846, 0.103, 21.05], [2.854, 6.583, 21.278], [0.595, 9.797, 21.399], [0.628, 3.344, 21.362], [4.922, 9.797, 21.401], [4.946, 3.359, 21.367], [0.662, 0.929, 21.861], [0.681, 7.383, 22.062], [4.981, 0.949, 21.834], [4.996, 7.377, 22.068], [6.06, 11.61, 22.76], [6.017, 5.154, 22.992], [1.731, 11.618, 22.776], [1.712, 5.159, 22.972], [0.649, 9.252, 23.791], [0.705, 2.817, 23.717], [4.971, 9.254, 23.791], [5.026, 2.815, 23.719], [0.58, 0.376, 24.202], [0.602, 6.891, 24.538], [4.905, 0.376, 24.183], [4.921, 6.894, 24.542]]}, "structure_relaxed_in_r2scan": {"lattice_angstrom": [[8.647, 0.0, 0.0], [0.0, 12.971, 0.0], [-1.699, 3.832, 40.874]], "species": ["Se", "Se", "Se", "Se", "Cu", "Cu", "Cu", "Cu", "Cu", "Cu", "Cu", "Cu", "Cu", "Cu", "Cu", "Cu", "Se", "Se", "Se", "Se", "Se", "Se", "Se", "Se", "Zn", "Zn", "Zn", "Zn", "Zn", "Zn", "Te", "Te", "Te", "Te", "Te", "Te", "Zn", "Zn", "Zn", "Zn", "Zn", "Zn", "Te", "Te", "Te", "Te", "Te", "Te", "Zn", "Zn", "Zn", "Zn", "Zn", "Zn", "Te", "Te", "Te", "Te", "Te", "Te", "Zn", "Zn", "Zn", "Zn", "Zn", "Zn", "Te", "Te", "Te", "Te", "Te", "Te", "Zn", "Zn", "Zn", "Zn", "Zn", "Zn", "Te", "Te", "Te", "Te", "Te", "Te", "Zn", "Zn", "Zn", "Zn", "Zn", "Zn", "Te", "Te", "Te", "Te", "Te", "Te", "Zn", "Zn", "Zn", "Zn", "Zn", "Zn", "Te", "Te", "Te", "Te", "Te", "Te", "Zn", "Zn", "Zn", "Zn", "Zn", "Zn", "Te", "Te", "Te", "Te", "Te", "Te", "Zn", "Zn", "Zn", "Zn", "Zn", "Zn", "Se", "Se", "Se", "Se", "Se", "Se", "Se", "Se", "Zn", "Cu", "Cu", "Zn", "Cu", "Cu", "Cu", "Cu", "Cu", "Cu", "Cu", "Cu", "Cu", "Cu", "Se", "Se", "Se", "Se", "Se", "Se", "Se", "Se", "Cu", "Cu", "Cu", "Cu", "Cu", "Cu", "Cu", "Cu", "Cu", "Cu", "Cu", "Cu", "Se", "Se", "Se", "Se", "Se", "Se", "Se", "Se", "Cu", "Cu", "Cu", "Cu", "Cu", "Cu", "Cu", "Cu", "Cu", "Cu", "Cu", "Cu", "Se", "Se", "Se", "Se"], "cartesian_positions_angstrom": [[4.493, 6.274, -16.455], [0.17, 6.272, -16.455], [4.589, 12.805, -16.344], [0.268, 12.802, -16.345], [0.147, 8.638, -15.879], [4.479, 8.64, -15.873], [0.152, 2.128, -15.51], [4.47, 2.129, -15.514], [3.482, 10.874, -15.044], [7.803, 10.865, -15.045], [7.531, 3.808, -14.163], [3.206, 3.802, -14.161], [0.086, 6.658, -14.09], [4.412, 6.661, -14.091], [0.137, 0.001, -13.892], [4.458, 0.004, -13.889], [2.252, 5.815, -13.438], [6.573, 5.817, -13.434], [0.01, 8.995, -13.481], [4.337, 8.998, -13.479], [2.29, 12.041, -13.307], [6.617, 12.04, -13.31], [8.678, 2.201, -12.863], [4.354, 2.2, -12.857], [2.146, 9.791, -12.486], [6.471, 9.792, -12.481], [6.55, 2.066, -11.48], [2.227, 2.065, -11.478], [6.551, 6.312, -11.127], [2.228, 6.311, -11.13], [6.45, -0.054, -9.946], [2.126, -0.055, -9.945], [2.163, 8.656, -10.057], [6.487, 8.656, -10.054], [6.507, 4.152, -9.78], [2.183, 4.152, -9.78], [8.612, 0.061, -8.498], [4.289, 0.062, -8.498], [0.004, 8.701, -8.46], [4.326, 8.701, -8.46], [0.018, 4.287, -8.269], [4.342, 4.287, -8.27], [4.323, 2.124, -6.812], [4.326, 6.533, -6.896], [4.321, 10.837, -6.908], [-0.001, 2.123, -6.812], [0.002, 6.533, -6.895], [8.645, 10.836, -6.908], [6.486, 10.809, -5.35], [6.486, 2.162, -5.35], [6.486, 6.486, -5.35], [2.162, 10.809, -5.35], [2.162, 2.162, -5.35], [2.162, 6.486, -5.35], [6.486, 12.971, -3.822], [6.486, 4.324, -3.822], [6.486, 8.647, -3.822], [2.162, 12.971, -3.822], [2.162, 4.324, -3.822], [2.162, 8.647, -3.822], [0.0, 8.647, -2.293], [0.0, 0.0, -2.293], [0.0, 4.324, -2.293], [4.324, 8.647, -2.293], [4.324, 0.0, -2.293], [4.324, 4.324, -2.293], [0.0, 10.809, -0.764], [0.0, 2.162, -0.764], [0.0, 6.486, -0.764], [4.324, 10.809, -0.764], [4.324, 2.162, -0.764], [4.324, 6.486, -0.764], [2.162, 6.486, 0.764], [2.162, 10.809, 0.764], [2.162, 2.162, 0.764], [6.486, 6.486, 0.764], [6.486, 10.809, 0.764], [6.486, 2.162, 0.764], [2.162, 8.647, 2.293], [2.162, 12.971, 2.293], [2.162, 4.324, 2.293], [6.486, 8.647, 2.293], [6.486, 12.971, 2.293], [6.486, 4.324, 2.293], [4.324, 4.324, 3.822], [4.324, 8.647, 3.822], [4.324, 0.0, 3.822], [8.647, 4.324, 3.822], [8.647, 8.647, 3.822], [8.647, 0.0, 3.822], [4.324, 6.486, 5.35], [4.324, 10.809, 5.35], [4.324, 2.162, 5.35], [8.647, 6.486, 5.35], [8.647, 10.809, 5.35], [8.647, 2.162, 5.35], [6.485, 2.116, 6.87], [6.486, 6.492, 6.873], [6.482, 10.834, 6.872], [2.162, 2.127, 6.863], [2.164, 6.509, 6.875], [2.165, 10.824, 6.87], [2.22, 4.308, 8.369], [6.535, 4.297, 8.379], [6.535, 8.667, 8.397], [2.042, -0.007, 8.418], [2.209, 8.673, 8.416], [6.38, -0.01, 8.445], [0.068, 4.241, 9.864], [4.382, 4.237, 9.881], [4.391, 8.749, 9.916], [0.036, 8.836, 9.928], [4.174, -0.002, 9.951], [8.522, 12.866, 9.994], [0.222, 6.484, 11.309], [4.561, 6.476, 11.356], [8.51, 2.154, 11.473], [4.13, 2.16, 11.499], [4.263, 10.837, 11.546], [0.095, 10.818, 11.602], [2.373, 6.397, 12.738], [6.742, 6.474, 12.777], [6.514, 11.137, 12.937], [6.307, 1.935, 12.976], [1.916, 1.939, 13.116], [2.98, 10.808, 13.922], [6.931, 0.098, 14.468], [2.656, 0.154, 14.637], [5.078, 3.37, 14.915], [2.826, 6.526, 15.045], [5.151, 9.919, 15.046], [0.792, 3.362, 15.03], [0.824, 9.912, 15.039], [7.167, 6.62, 15.058], [4.822, 0.929, 15.52], [2.942, 8.947, 15.669], [0.395, 0.945, 15.558], [7.235, 4.243, 15.603], [0.675, 7.501, 15.72], [5.049, 7.503, 15.734], [4.205, 5.083, 16.515], [1.617, 5.089, 16.675], [1.436, 11.649, 16.595], [5.781, 11.477, 16.758], [0.722, 2.78, 17.433], [0.676, 9.305, 17.473], [5.049, 2.832, 17.414], [4.934, 9.203, 17.575], [4.823, 0.413, 17.951], [0.454, 0.417, 17.946], [4.924, 6.844, 18.132], [0.553, 6.907, 18.119], [7.159, 10.064, 18.276], [7.215, 3.712, 18.197], [2.83, 10.125, 18.28], [2.89, 3.629, 18.281], [6.988, 12.491, 18.745], [7.076, 6.056, 18.91], [2.638, 12.513, 18.706], [2.728, 6.073, 18.859], [6.088, 1.902, 19.629], [6.134, 8.317, 19.839], [1.666, 1.809, 19.66], [1.732, 8.332, 19.772], [7.115, 10.65, 20.614], [7.127, 4.165, 20.672], [2.782, 10.635, 20.643], [2.804, 4.203, 20.659], [7.15, 0.107, 21.09], [7.181, 6.548, 21.32], [2.837, 0.099, 21.073], [2.849, 6.574, 21.285], [0.587, 9.789, 21.41], [0.634, 3.326, 21.34], [4.917, 9.785, 21.408], [4.954, 3.346, 21.348], [0.648, 0.924, 21.874], [0.682, 7.374, 22.075], [4.966, 0.951, 21.847], [5.002, 7.369, 22.073], [6.06, 11.608, 22.773], [6.025, 5.176, 23.014], [1.737, 11.615, 22.783], [1.724, 5.178, 22.984], [0.616, 9.262, 23.787], [0.721, 2.827, 23.698], [4.941, 9.261, 23.787], [5.04, 2.822, 23.707], [0.58, 0.373, 24.213], [0.602, 6.928, 24.576], [4.903, 0.375, 24.196], [4.917, 6.929, 24.578]]}}], "notes_on_the_results": {"notes": ["a negative interface energy may mean that the two crystals gain by reacting, or may come from where a free chemical potential was put in its range. The barrier is that of the arrangements found, and another search could give a different one", "the search could add or remove atoms at the chemical potentials given, as if from a reservoir, and the interface energy includes what that gained; had the two crystals been their only source, with pure elements left over, the same cells would give 0.46 J/m², or less if those elements reacted in turn", "the calculated gap is 0.2 to 0.4 eV narrower than the measured one"]}, "run_times": ["structure search with the learned potential PET-MAD, 6 runs (58 to 192 atoms): 345 to 1,246 s each on 16 vCPUs (AMD EPYC).", "r²SCAN relaxation in our DFT code, 3 runs (58 to 132 atoms): 68 to 193 s each on 16 vCPUs (AMD EPYC, Intel Xeon).", "r²SCAN single point in our DFT code (61 atoms): 192 s on 16 vCPUs (AMD EPYC).", "r²SCAN single point in our DFT code, 2 runs (132 to 192 atoms): 176 to 204 s each on 60 vCPUs (AMD EPYC).", "r²SCAN single point in our DFT code (58 atoms): 45 s on 16 vCPUs (AMD EPYC).", "r²SCAN relaxation in our DFT code (192 atoms): 192 s on 60 vCPUs (Intel Xeon)."]}